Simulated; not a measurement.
{"formula": "La3CrC3", "space_group": "Cmcm", "property": "Bader charges", "method": {"name": "r²SCAN, with Bader's analysis of the density", "program": "our DFT code", "known_error": "In our tests on over 100 crystals, our DFT code's and VASP's mean charges of an element differed by 0.01 e in the median, and by about 0.3 e at most, in perchlorates, where our DFT code's match a calculation with all the electrons."}, "notes": ["Sites are numbered by element in the order of the structure's list, and are given only where an element's atoms differ by 0.05 e or more.", "A Bader charge is not an oxidation state: in a salt it's usually smaller, and in an alloy it also counts how the atoms share the space.", "Our own script averages the atoms' charges, and gives any maximum of the density on a bond between two like atoms of a non-metal or metalloid to those atoms.", "Electrons between the atoms, as in an electride, count as an atom's unless the density has a maximum there.", "The remaining notes are on the crystal's structure and ground state.", "r²SCAN puts the magnetic metals Cr, Fe and Co too low in energy beside many of their compounds, so one that has been made can seem unstable, most of all where that element is among its competing phases."], "values": {"mean_charges_e": {"La": 1.49, "Cr": 0.77, "C": -1.75}, "charges_of_unlike_sites_e": {"La1": 1.45, "La2": 1.51}, "mean_basin_volumes_Å3": {"La": 21.9, "Cr": 13.6, "C": 17.7}}, "structure": {"cell": {"a": 8.847, "b": 10.781, "c": 5.553}, "sites": [["La", "4c", 0, 0.1135, 0.25], ["La", "8g", 0.2006, 0.38, 0.25], ["Cr", "4c", 0, 0.7008, 0.25], ["C", "4c", 0, 0.873, 0.25], ["C", "8g", 0.1862, 0.6285, 0.25]], "relaxed_in": "r²SCAN", "starting_structure": "a calculated one from the Alexandria database"}, "ground_state": {"method": "r²SCAN", "program": "our DFT code", "energy_above_hull_meV_per_atom": 48, "magnetic_order": "none"}, "run_times": {"this_property": ["Our DFT code, r²SCAN single point with Bader charges (14 atoms, 360 k-points): 14 s on 16 vCPUs (AMD EPYC)."]}}